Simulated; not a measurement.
{"formula": "GeSi", "space_group": "C2/m", "property": "band gap", "method": {"name": "HSE06, without phonons or spin–orbit coupling, but for the values that name the coupling", "program": "dft", "known_error": "In our tests on 150 semiconductors to which it gave 1 to 4 eV, HSE06 missed the measured gap by 0.3 eV on average, and was up to about 1 eV too narrow in ionic ones."}, "notes": ["HSE06's band edges were sought on its k-mesh, at points where the ground state's bands lie at or near their edges, and where its own levels pointed to a narrower gap. So a place that symmetry doesn't fix is usually taken from those bands, and is only rough.", "Coordinates of k are in the reciprocal axes of the conventional cell."], "caution": "The crystal's structure or ground state is in some doubt; see the notes after the results.", "values": {"band_gap_eV": 1.35, "gap_type": "indirect", "valence_top_at": "Γ", "conduction_bottom_at": "near k = (0, 0.48, 0)", "least_direct_gap_eV": 1.54, "least_direct_gap_at": "Γ", "band_gap_with_spin_orbit_eV": 1.34}, "measured": ["Measured on Si0.5Ge0.5 (alloy, amorphous): optical gap 1.43 eV (film, hydrogenated a-Si,Ge:H, about 50 at.% Ge, magnetron sputtered, Tauc plot)."], "structure": {"cell": {"a": 17.648, "b": 3.922, "c": 7.619, "beta": 90.57}, "sites": [["Ge", "4i", 0.0579, 0, 0.4107], ["Ge", "4i", 0.2999, 0, 0.254], ["Ge", "4i", 0.3698, 0, 0.9812], ["Si", "4i", 0.0565, 0, 0.083], ["Si", "4i", 0.2781, 0, 0.7481], ["Si", "4i", 0.3677, 0, 0.5248]], "relaxed_in": "r²SCAN", "starting_structure": "a calculated one from the Open Quantum Materials Database"}, "ground_state": {"method": "r²SCAN", "program": "dft", "energy_above_hull_meV_per_atom": 58, "band_gap_eV": 1.02, "magnetic_order": "none"}, "notes_on_the_results": {"notes": ["The gap with spin–orbit coupling is HSE06's, less the 0.01 eV that the coupling takes from the gap in r²SCAN on this structure.", "The remaining notes are on the crystal's structure and ground state.", "Another structure of this formula, one from the Materials Project in space group P2_1, lies 50 meV per atom below the crystal."]}, "run_times": {"this_property": ["HSE06 single point with band energies (12 atoms, 80 k-points, bands at 8 k-points): 26 s on 16 vCPUs (AMD EPYC).", "r²SCAN+SOC single point with band energies (12 atoms, 36 k-points, with a search for the band edges over many further k-points): 10 s on 16 vCPUs (AMD EPYC).", "Together these used 9.6 vCPU-minutes.", "Of these, the runs added for a study of the band edges with spin–orbit coupling (methods run: r²SCAN+SOC) used 2.7 vCPU-minutes.", "A calculation may also rest on runs that weren't added for it."]}}